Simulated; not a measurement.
{"formula": "K2BaCd2Te4", "space_group": "C2/m", "property": "refractive index and optical absorption", "method": {"name": "r²SCAN+rVV10 by independent particles, moved to HSE06's gap, without excitons, local fields, phonons or spin–orbit coupling", "program": "dft", "known_error": "In our tests on 54 crystals with direct gaps over 1.2 eV, it missed the refractive index measured below the gap by 3% on average, while Abbe numbers were about a quarter too high, and absorption near the edge was often only half the measured."}, "notes": ["If p, d or f levels of Te form a band edge, spin–orbit coupling mixes them, which can shrink the spread between polarisations.", "The onsets share the error of HSE06's gap. In our tests on 150 semiconductors to which it gave 1 to 4 eV, HSE06 missed the measured gap by 0.3 eV on average, and was up to about 1 eV too narrow in ionic ones.", "The remaining notes are on the crystal's structure and ground state.", "The gap in r²SCAN+rVV10 is typically 20 to 30% too narrow, by our tests."], "caution": "Some of these results are doubtful; see the notes after them.", "values": {"refractive_index_at_long_wavelengths": 2.4, "electronic_permittivity": 5.76, "refractive_index_at_589_nm": 2.71, "refractive_index_at_589_nm_by_polarisation": {"at 4° from a": 2.62, "along b": 2.68, "nearly perpendicular to the ab plane": 2.84}, "birefringence_at_long_wavelengths": 0.092, "birefringence_at_589_nm": 0.223, "abbe_number": null, "onset_of_direct_absorption_at_1_per_μm_eV": 2.19, "onset_above_band_gap_eV": 0.25, "onset_of_direct_absorption_at_10_per_μm_eV": 3.06, "direct_absorption_at_589_nm_per_μm": 0.53, "efficiency_of_an_ideal_solar_cell_0.5_μm_thick_by_direct_absorption_percent": 17.2}, "structure": {"cell": {"a": 17.787, "b": 4.653, "c": 8.749, "beta": 111.1}, "sites": [["K", "4i", 0.1215, 0, 0.552], ["Ba", "2a", 0, 0, 0], ["Cd", "4i", 0.3263, 0, 0.0162], ["Te", "4i", 0.2138, 0, 0.1981], ["Te", "4i", 0.4765, 0, 0.2642]], "relaxed_in": "r²SCAN+rVV10", "starting_structure": "a calculated one from the Alexandria database"}, "ground_state": {"method": "r²SCAN+rVV10", "program": "dft", "energy_above_hull_meV_per_atom": 22, "magnetic_order": "none"}, "notes_on_the_results": {"notes": ["Every transition is moved up by 0.38 eV, which makes the least direct gap 2.06 eV, as in HSE06. The band gap in HSE06 is 1.94 eV, and without phonons nothing is absorbed between the two.", "The transition across r²SCAN+rVV10's least direct gap, at Γ, is allowed: its Kane energy 2|p|²/m is 1.50 eV, as a mean over polarisations.", "Some polarisation reaches 1 per μm at 2.08 eV, and at 2.44 eV all of them do, a spread of 0.36 eV. The first polarisation lies along c and the last at 3° from a, 71° apart.", "Up to 9 eV, the mean ε₂, smoothed by 0.1 eV, has a peak of 8.6 at 4.9 eV.", "Light of 589 nm lies above the direct gap, so the index there is the real part of a complex one, which we haven't tested and which can change fast with the wavelength. The mean index rises by 0.1798 from 656 to 486 nm, for an Abbe number of 9.5, which doesn't count, since the crystal absorbs at or near those wavelengths.", "Sunlight (AM1.5G) offers 16.0 mA/cm² above the band gap of 1.94 eV, of which a film 500 nm thick on a mirror, with no reflection at its front, absorbs 11.5 by direct transitions. With only the radiative loss of a perfect absorber with that gap, a film's efficiency would be 17.2%.", "Spin–orbit coupling, which is left out, narrows the least direct gap by 0.20 eV, and may move the onsets by as much. The absorption at 589 nm could then be much stronger."]}, "run_times": {"this_property": ["HSE06 single point with band energies (9 atoms, 36 k-points, bands at 5 k-points): 58 s on 16 vCPUs (Intel Xeon).", "r²SCAN+rVV10 single point with independent-particle optics (9 atoms, 60 k-points, 30-point k-mesh for the optics, 129 bands, k·p interpolation between the k-points): 92 s on 4 vCPUs (Intel Xeon).", "r²SCAN+rVV10 single point with independent-particle optics (9 atoms, 60 k-points, 1 k-point for the optics, 25 empty bands): 70 s on 4 vCPUs (Intel Xeon).", "Together these used 26 vCPU-minutes."]}}